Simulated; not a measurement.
{"formula": "Ag2FeSiS4", "space_group": "Pc", "property": "dielectric response", "method": {"name": "r²SCAN finite displacements for the vibrations and the Born charges, by forces and Berry phases, and HSE06 perturbation theory for the electronic permittivity, at 0 K, in its magnetic order", "program": "dft", "known_error": "In our tests of this method on magnetic insulators in which HSE06 gave a value, most of them with a U, the electronic permittivity was typically 5% from the measured one (12 crystals, whose mean errors reached 10%), and the static one typically 7% (15, many measured at room temperature, whose mean errors reached 21%)."}, "notes": ["Perturbation theory here doesn't take r²SCAN with spin, so the electronic permittivity is HSE06's, on the same structure.", "The indices and the reflectance, at normal incidence, hold well below the gap and above the vibrations, and the polarisability is by Clausius and Mossotti's relation. A single permittivity is a mean over directions, and the single index and the reflectance follow from the mean electronic permittivity. The principal indices are listed lowest first, and the birefringence is their spread.", "Tensors have x along a and y in the plane of a and b, and a Born tensor is that of the atom at its site's listed position, with a row for each direction of the field. An element's sites are numbered in the structure's order.", "The listed frequencies are harmonic, at Γ and transverse, with each degenerate set given once. Stability away from Γ wasn't calculated.", "The static permittivity is for a cell that keeps its shape, so it leaves out any part from a piezoelectric strain.", "The remaining notes are on the crystal's structure and ground state.", "r²SCAN can choose the wrong magnetic order, or give one to a crystal that really has none."], "caution": "Some of these results are doubtful; see the notes after them.", "values": {"static_permittivity": 8.18, "electronic_permittivity": 5.75, "ionic_permittivity": 2.43, "refractive_index": 2.4, "principal_refractive_indices": [2.347, 2.411, 2.433], "birefringence": 0.086, "reflectance_below_the_gap": 0.169, "electronic_polarisability_Å3_per_formula_unit": 24.4, "static_permittivity_tensor": [[8.18, 0, -0.16], [0, 7.78, 0], [-0.16, 0, 8.57]], "electronic_permittivity_tensor": [[5.81, 0, -0.01], [0, 5.51, 0], [-0.01, 0, 5.92]], "born_charges_e": [{"site": "Ag1", "mean": 1.01, "tensor": [[1.03, -0.02, 0.01], [0.01, 0.89, -0.05], [0.02, -0.06, 1.1]]}, {"site": "Ag2", "mean": 1.02, "tensor": [[1.08, 0.01, 0.03], [0.02, 1.02, -0.04], [-0.04, -0.07, 0.96]]}, {"site": "Fe", "mean": 2.0, "tensor": [[2.06, 0.16, -0.14], [0.2, 1.82, 0.01], [-0.08, -0.19, 2.12]]}, {"site": "Si", "mean": 3.09, "tensor": [[3.1, 0.02, -0.29], [0.06, 2.97, 0.19], [0.32, -0.26, 3.21]]}, {"site": "S1", "mean": -1.74, "tensor": [[-2.62, 0.07, -0.21], [-0.05, -1.06, 0.17], [-0.22, 0.28, -1.54]]}, {"site": "S2", "mean": -1.85, "tensor": [[-2.04, -0.28, 0.63], [-0.17, -1.31, 0.33], [0.38, 0.58, -2.21]]}, {"site": "S3", "mean": -1.72, "tensor": [[-1.31, -0.34, 0.22], [-0.35, -2.4, -0.2], [0.08, -0.23, -1.47]]}, {"site": "S4", "mean": -1.8, "tensor": [[-1.3, -0.07, -0.25], [-0.01, -1.94, -0.59], [-0.46, -0.47, -2.17]]}], "infrared_active_frequencies_cm-1": [35, 37, 40, 42, 51, 51, 62, 63, 66, 86, 92, 98, 108, 109, 124, 159, 163, 181, 193, 195, 200, 204, 211, 225, 230, 239, 240, 252, 254, 268, 269, 297, 306, 311, 311, 322, 329, 385, 386, 483, 486, 494, 495, 500, 509], "permittivity_that_each_adds": [0.0, 0.0, 0.0, 0.02, 0.0, 0.03, 0.0, 0.01, 0.0, 0.08, 0.05, 0.05, 0.0, 0.01, 0.0, 0.0, 0.32, 0.21, 0.01, 0.25, 0.01, 0.01, 0.04, 0.01, 0.05, 0.0, 0.01, 0.05, 0.02, 0.03, 0.02, 0.03, 0.13, 0.04, 0.01, 0.12, 0.03, 0.0, 0.0, 0.07, 0.2, 0.2, 0.27, 0.02, 0.01], "other_optical_frequencies_cm-1": [], "highest_polar_longitudinal_frequency_cm-1": 531}, "structure": {"cell": {"a": 6.437, "b": 6.606, "c": 10.09, "beta": 129.03}, "sites": [["Ag", "2a", 0, 0.1491, 0], ["Ag", "2a", 0.2367, 0.3215, 0.7456], ["Fe", "2a", 0.7462, 0.3177, 0.2402], ["Si", "2a", 0.5014, 0.1857, 0.4941], ["S", "2a", 0.153, 0.1982, 0.4773], ["S", "2a", 0.4119, 0.3169, 0.2699], ["S", "2a", 0.6131, 0.1238, 0.0068], ["S", "2a", 0.8217, 0.3407, 0.7207]], "relaxed_in": "r²SCAN", "starting_structure": "a calculated one from the Materials Project"}, "ground_state": {"method": "r²SCAN", "program": "dft", "energy_above_hull_meV_per_atom": 6, "magnetic_order": "antiferromagnetic"}, "notes_on_the_results": {"notes": ["Of the 2.43 that the ions add to the mean permittivity, 0.32 comes from the vibration at 163 cm⁻¹ (kinetic energy 54% S, 19% Fe, 15% Si and 12% Ag), 0.27 from that at 495 cm⁻¹ (62% Si and 38% S) and 0.25 from that at 195 cm⁻¹ (46% S, 31% Fe, 13% Si and 11% Ag). The polar vibrations' mean frequency, weighted by what each adds and taken over inverse squares, is 199 cm⁻¹. That leaves out those under 86 cm⁻¹, which together add only 0.08.", "The lowest optical vibration's kinetic energy is 84% Ag and 13% S, and the highest one's 63% Si and 37% S.", "Where the gap without exact exchange is narrow or closed, as it is here, HSE06's electronic permittivity can be far off.", "For comparison, the crystal was relaxed again and calculated wholly in PBEsol, with a U of 3.5 eV on Fe. Its volume there is 2.3% smaller. Its gap on the k-mesh is then 1.68 eV. That gives a mean electronic permittivity of 7.31 and a static one of 9.47, with the lowest vibration at 36 cm⁻¹. That relaxation, and any run in PBEsol with phonons or Berry phases, count in this record's times, but not in its values.", "The remaining notes are on the crystal's structure and ground state.", "Without a U, the gap in r²SCAN of a compound with moments on an open d shell can be several times too narrow."]}, "run_times": {"this_property": ["r²SCAN finite-difference Γ-point phonons with their ground state (32 atoms, 32 k-points, spin-polarised): 1.9 h on 16 vCPUs (AMD EPYC).", "r²SCAN single point with Berry-phase polarisation, 49 runs (32 atoms, 96 k-points, spin-polarised): 9.2 to 22 min each on 16 vCPUs (AMD EPYC), summing to 9.7 h.", "HSE06 single point (32 atoms, 18 k-points, spin-polarised): 3.5 min on 16 vCPUs (AMD EPYC).", "HSE06 DFPT permittivity and Born charges with their ground state (32 atoms, 18 k-points, further k-points of its own for the field's response, spin-polarised): 28 min on 32 vCPUs (AMD EPYC).", "PBEsol+U single point, 2 runs (32 atoms, 18 k-points, spin-polarised): 94 s to 2.2 min each on 4 vCPUs (AMD EPYC).", "PBEsol+U single point (32 atoms, 60 k-points, spin-polarised): 47 s on 16 vCPUs (AMD EPYC).", "PBEsol+U search for the lowest filling of the orbitals (32 atoms, 9 k-points, spin-polarised, light settings): 5.8 min on 4 vCPUs (AMD EPYC).", "PBEsol+U relaxation (32 atoms, 18 k-points, spin-polarised, 5 steps): 47 s on 16 vCPUs (AMD EPYC).", "PBEsol+U single point with band energies, 2 runs (32 atoms, 60 k-points, spin-polarised): 90 s (bands at 55 k-points) and 2.3 min (bands at 31 k-points) on 16 vCPUs (AMD EPYC).", "PBEsol+U DFPT Γ-point phonons, permittivity and Born charges with their ground state (32 atoms, 24 k-points, spin-polarised): 4.4 h on 16 vCPUs (AMD EPYC).", "Together these used 274 vCPU-hours."]}}